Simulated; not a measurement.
{"material": "amorphous As₄₅Ge₁₉Se₃₆", "family": "selector and phase-change alloys", "design": {"base": "As", "second": "Ge", "second_percent": 19, "third": "Se", "third_percent": 36, "fourth": null, "fourth_percent": 0}, "nominal_atomic_percent": {"As": 45.0, "Ge": 19.0, "Se": 36.0}, "method": "One cell of this glass, which learned potentials quenched from the melt and DFT then relaxed. One cell's values scatter about the glass's. The melts were cooled under a load, which was chosen to bring six trial glasses near their measured densities. So fast a quench leaves more disorder than a real glass has, and the composition may really crystallise or unmix. VASP then calculated the cells in r²SCAN+rVV10 at one k-point, without spin. A cell counts as relaxed if no force is over 0.15 eV/Å. A learned potential proposes how the ions follow a strain or a field, and directions in which it slides are pinned. That can leave one cell's modulus a fifth too high. The moduli are Voigt's averages, an upper bound. Neighbours are counted within 0.4 Å of the sum of their covalent radii but not across four-membered rings, and their means are over the atoms. The mean bond length averages each kind of bond's median. The formation energy is from the elements' crystals and molecules, whose runs had their own cutoff and k-meshes, with no correction. The electrons' responses are plain r²SCAN's. The spectrum is of independent electrons on a finer mesh, with the empty bands raised by HSE06's shift. Tauc's line is fitted where α is 100,000 to 400,000 per cm. The index is at 1550 nm, from that spectrum alone. The index leaves out the defects' absorption, below the Tauc gap or under 0.25 eV in r²SCAN. A nearly gapless cell's index can be a fifth from the others'.", "check_against_measurements": {"summary": "Against measurements on chalcogenide films and glasses, this method's mean error, and its root-mean-square error in a change, were: density 3% low and 4% (32 cases, and 1 with no value); Young's modulus 14% low and 20% (32 cases); index 7% high and 11% (18 cases); dielectric constant κ 4% high and 24% (8 cases, and 2 with no value); Tauc gap 22% low and 29% (27 cases). Over amorphous materials of all sorts, they were 1% high and 2% for 50 bond lengths, and 1% high and 13% for 53 coordination numbers. Between like materials the Tauc gap did no better than predicting no change. There were too few cases to judge dielectric constant κ. No formation energy or thermal conductivity was compared.", "properties": {"density": {"bar": "met", "least_change_taken_as_resolved": "10%"}, "Young's modulus": {"bar": "missed, with an error in a change of 20%, against a bar of 13% and 44% for predicting no change", "least_change_taken_as_resolved": "22%"}, "refractive index": {"bar": "missed, with an error in a change of 11%, against a bar of 3.5% and 22% for predicting no change", "least_change_taken_as_resolved": "13%"}, "mean bond length": {"bar": "missed, with an error in a change of 2.7% among films, against a bar of 2% and 22% for predicting no change", "least_change_taken_as_resolved": "4%"}, "mean coordination number": {"bar": "missed, with an error in a change of 13% (15% among films), against a bar of 10% and 69% for predicting no change", "least_change_taken_as_resolved": "17%"}}, "failed": {"Tauc gap, between like materials": "an error in a change of 29%, against a bar of 9% and 24% for predicting no change"}}, "atoms_in_the_cell": {"As": 46, "Ge": 19, "Se": 37}, "density_g_per_cm3": 4.552, "youngs_modulus_gpa": 23.318, "mean_coordination": 2.824, "mean_bond_length_angstrom": 2.438, "formation_energy_ev_per_atom": -0.04, "static_dielectric_constant": 11.31, "refractive_index": 3.08, "tauc_gap_ev": 1.326, "bulk_modulus_gpa": 18.143, "shear_modulus_gpa": 9.068, "electronic_dielectric_constant": 8.85, "hse06_gap_between_levels_at_gamma_ev": 1.038, "failures": [], "structure_from_the_learned_potential": {"cubic_cell_side_angstrom": 14.158, "positions_angstrom": {"As": [[12.888, 3.566, 12.624], [3.615, 2.567, 7.119], [4.729, 7.218, 2.811], [3.779, 0.782, 14.05], [4.118, 13.668, 11.964], [8.127, 10.18, 6.436], [0.279, 9.745, 10.219], [13.399, 11.593, 7.402], [7.933, 1.419, 0.367], [1.754, 13.398, 11.386], [5.067, 12.733, 6.454], [10.355, 0.772, 3.102], [10.892, 5.144, 4.006], [10.451, 4.038, 0.443], [2.097, 13.135, 8.958], [4.613, 11.531, 13.113], [13.559, 2.189, 10.693], [11.074, 6.044, 1.704], [11.163, 10.569, 3.558], [3.031, 1.393, 5.015], [13.337, 9.756, 2.709], [6.562, 8.281, 6.189], [6.98, 11.308, 12.455], [2.476, 2.692, 13.047], [8.774, 3.12, 1.975], [7.533, 11.853, 0.682], [10.314, 3.023, 6.955], [7.588, 13.538, 11.515], [7.012, 2.928, 12.81], [4.032, 4.905, 6.436], [10.122, 1.195, 13.321], [7.925, 6.893, 12.759], [5.487, 4.017, 0.269], [9.973, 13.242, 12.022], [13.258, 5.804, 4.494], [7.156, 12.103, 5.226], [2.303, 11.71, 1.388], [6.928, 4.733, 2.101], [13.96, 13.856, 8.308], [3.586, 3.089, 3.292], [11.734, 0.618, 1.013], [12.352, 10.959, 9.59], [0.201, 1.607, 12.92], [7.974, 4.94, 8.953], [7.934, 9.319, 0.588], [6.033, 3.161, 3.782]], "Ge": [[9.533, 0.046, 7.689], [13.419, 5.356, 2.068], [7.938, 6.982, 10.298], [0.708, 11.601, 3.319], [7.742, 13.063, 9.068], [1.338, 3.358, 9.834], [14.133, 5.68, 12.631], [5.648, 6.244, 13.471], [6.336, 8.814, 3.826], [8.812, 4.634, 12.873], [9.815, 11.832, 13.998], [11.389, 6.521, 10.579], [4.544, 6.39, 10.027], [0.926, 5.726, 10.283], [13.268, 8.248, 4.663], [11.765, 2.79, 3.76], [1.555, 11.012, 11.886], [11.607, 12.998, 4.21], [2.647, 9.269, 5.296]], "Se": [[2.5, 6.987, 8.959], [5.749, 14.09, 8.345], [2.157, 11.581, 5.206], [5.79, 4.329, 9.489], [13.875, 13.68, 3.972], [12.412, 2.312, 6.0], [4.394, 9.054, 6.925], [4.925, 8.129, 0.619], [11.306, 9.201, 5.612], [1.017, 6.135, 0.581], [0.815, 8.19, 6.36], [10.967, 12.566, 6.612], [1.307, 3.08, 7.489], [9.933, 8.199, 9.744], [6.235, 4.802, 5.526], [13.696, 2.994, 2.327], [11.837, 12.392, 0.941], [0.78, 10.517, 14.068], [7.791, 10.715, 8.771], [10.072, 4.435, 10.771], [2.689, 8.519, 3.044], [5.108, 0.242, 4.71], [10.616, 1.706, 8.971], [3.281, 2.409, 10.786], [2.728, 4.963, 4.439], [3.698, 10.079, 11.452], [13.077, 6.041, 8.966], [12.341, 7.275, 12.6], [10.204, 9.508, 13.902], [8.643, 1.496, 6.026], [6.007, 8.235, 9.736], [12.711, 13.236, 10.267], [1.861, 14.048, 1.076], [3.677, 6.197, 12.172], [5.651, 11.084, 3.634], [8.461, 8.543, 2.84], [1.61, 10.769, 8.487]]}}, "structure_relaxed_by_dft": {"cubic_cell_side_angstrom": 14.139, "positions_angstrom": {"As": [[12.939, 3.549, 12.769], [3.59, 2.536, 7.128], [4.728, 7.151, 2.753], [3.836, 0.701, 14.056], [4.094, 13.576, 11.941], [8.127, 10.193, 6.399], [0.138, 9.727, 10.221], [13.452, 11.544, 7.377], [8.0, 1.452, 0.337], [1.693, 13.34, 11.41], [4.97, 12.706, 6.511], [10.327, 0.832, 3.157], [10.887, 5.191, 4.015], [10.41, 4.11, 0.488], [2.072, 13.111, 8.994], [4.605, 11.415, 13.044], [13.559, 2.221, 10.775], [11.126, 6.09, 1.729], [11.069, 10.623, 3.584], [2.924, 1.406, 5.015], [13.228, 9.778, 2.702], [6.6, 8.225, 6.245], [6.993, 11.232, 12.357], [2.56, 2.662, 13.064], [8.754, 3.144, 1.986], [7.469, 11.682, 0.649], [10.152, 3.149, 7.058], [7.604, 13.512, 11.509], [7.14, 2.946, 12.707], [4.08, 4.866, 6.486], [10.226, 1.195, 13.341], [7.887, 6.898, 12.447], [5.548, 3.997, 0.139], [10.0, 13.212, 12.053], [13.254, 5.844, 4.529], [7.025, 12.077, 5.222], [2.326, 11.671, 1.411], [6.858, 4.713, 2.079], [13.938, 13.863, 8.246], [3.432, 3.125, 3.258], [11.786, 0.619, 1.114], [12.248, 11.028, 9.541], [0.287, 1.591, 12.956], [7.654, 5.114, 8.242], [7.957, 9.159, 0.55], [5.879, 3.071, 3.645]], "Ge": [[9.513, 0.096, 7.694], [13.459, 5.354, 2.104], [7.97, 6.769, 9.952], [0.676, 11.591, 3.329], [7.771, 13.055, 9.046], [1.37, 3.395, 9.896], [0.016, 5.689, 12.669], [5.679, 6.23, 13.311], [6.332, 8.718, 3.849], [8.891, 4.711, 12.786], [9.788, 11.767, 14.018], [11.416, 6.509, 10.608], [4.537, 6.409, 9.905], [0.984, 5.767, 10.341], [13.232, 8.296, 4.678], [11.748, 2.826, 3.852], [1.52, 10.937, 11.867], [11.567, 13.029, 4.28], [2.696, 9.245, 5.262]], "Se": [[2.425, 7.15, 9.013], [5.718, 14.042, 8.394], [2.151, 11.559, 5.203], [5.776, 4.364, 9.436], [13.858, 13.663, 4.017], [12.307, 2.405, 6.124], [4.389, 8.967, 6.944], [4.972, 8.104, 0.569], [11.241, 9.201, 5.609], [1.083, 6.146, 0.646], [0.843, 8.19, 6.34], [10.904, 12.568, 6.627], [1.301, 3.129, 7.53], [9.972, 8.143, 9.675], [6.248, 4.611, 5.489], [13.711, 2.968, 2.46], [11.806, 12.359, 0.99], [0.794, 10.45, 14.063], [7.848, 10.709, 8.744], [10.313, 4.422, 10.867], [2.711, 8.516, 2.993], [5.028, 0.252, 4.757], [10.522, 1.771, 9.014], [3.331, 2.378, 10.786], [2.704, 4.998, 4.519], [3.666, 10.051, 11.308], [13.111, 5.997, 9.007], [12.381, 7.309, 12.636], [10.254, 9.456, 13.849], [8.551, 1.563, 6.082], [6.036, 8.253, 9.701], [12.603, 13.329, 10.212], [1.882, 14.014, 1.114], [3.674, 6.196, 12.09], [5.616, 10.981, 3.591], [8.468, 8.429, 2.823], [1.54, 10.724, 8.493]]}}, "run_times": ["melt and quench on a learned NEP in LAMMPS, and an anneal on PET-MAD-S 1.6, 6 runs (98 to 102 atoms): 899 to 1,220 s each on 4 vCPUs (AMD EPYC, Intel Xeon).", "r²SCAN+rVV10 relaxation in VASP, 6 runs (98 to 102 atoms): 329 to 1,824 s each on 16 vCPUs (AMD EPYC, Intel Xeon).", "r²SCAN response to a field in VASP, 4 runs (98 to 102 atoms): 1,366 to 2,480 s each on 16 vCPUs (AMD EPYC, Intel Xeon).", "r²SCAN+rVV10 force constants in VASP, 4 runs (98 to 102 atoms): 426 to 891 s each on 16 vCPUs (AMD EPYC, Intel Xeon).", "r²SCAN+rVV10 elastic constants in VASP, 6 runs (98 to 102 atoms): 579 to 1,179 s each on 16 vCPUs (AMD EPYC, Intel Xeon).", "HSE06 levels in VASP, 4 runs (98 to 102 atoms): 172 to 239 s each on 16 vCPUs (AMD EPYC).", "r²SCAN optical spectrum in VASP, 4 runs (98 to 102 atoms): 527 to 850 s each on 16 vCPUs (AMD EPYC, Intel Xeon)."]}